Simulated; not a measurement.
{"formula": "SrCa3IrO6", "space_group": "C2", "property": "altermagnetism and spin splitting", "method": {"name": "r²SCAN", "program": "dft", "known_error": "Its classing of a given order agreed with a second analysis for all 137 antiferromagnets in our tests, so it is as sure as the calculated order and structure."}, "notes": ["These values belong to the calculated collinear order, which may well not be the real one, and another order would have others.", "The values leave out spin–orbit coupling.", "The remaining notes are on the crystal's structure and ground state.", "The magnetic orders were compared without spin–orbit coupling, which is strong on Ir, and can change which is lowest.", "r²SCAN can choose the wrong magnetic order, or give one to a crystal that really has none."], "caution": "The crystal's structure or ground state is in some doubt; see the notes after the results.", "structure": {"cell": {"a": 9.153, "b": 9.657, "c": 6.613, "beta": 90.58}, "sites": [["Sr", "4c", 0.1855, 0, 0.1335], ["Ca", "2a", 0, 0.3285, 0], ["Ca", "2a", 0, 0.6819, 0], ["Ca", "2b", 0, 0.1802, 0.5], ["Ca", "2b", 0, 0.5343, 0.5], ["Ca", "4c", 0.1826, 0.8577, 0.6359], ["Ir", "4c", 0.2469, 0.6812, 0.2536], ["O", "4c", 0.0639, 0.79, 0.3059], ["O", "4c", 0.0719, 0.0693, 0.7936], ["O", "4c", 0.1236, 0.5092, 0.1778], ["O", "4c", 0.1289, 0.3501, 0.6674], ["O", "4c", 0.2429, 0.751, 0.9609], ["O", "4c", 0.2484, 0.1201, 0.4559]], "relaxed_in": "r²SCAN", "starting_structure": "a calculated one from the Materials Project"}, "values": {"is_altermagnet": false, "largest_spin_moment_within_a_sphere_μB": 0.46, "best_other_order_less_best_altermagnet_meV_per_magnetic_atom": -5.6}, "ground_state": {"method": "r²SCAN", "program": "dft", "energy_above_hull_meV_per_atom": 31, "magnetic_order": "antiferromagnetic", "kind_of_order_is_decided_in_this_method": false}, "notes_on_the_results": {"notes": ["In the calculated order, spins are opposed in all of the Ir–Ir pairs at 5.60 Å and in all at 5.64 Å. The real crystal's pattern can be another.", "It isn't an altermagnet, since a translation takes one spin's atoms to the other's, which makes the two spins' bands the same at every k-point. Of the orders that were searched, the best altermagnet lies 5.6 meV per Ir higher. That compares the best order of each sort on the structure and k-points of the search's rougher runs, and so leaves out what each gains by relaxing.", "The remaining notes are on the crystal's structure and ground state.", "The ground state's band edges weren't searched for again with spin–orbit coupling, so its gap with that may be too wide.", "Without a U, the gap in r²SCAN of a compound with moments on an open d shell can be several times too narrow."]}}